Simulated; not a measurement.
{"title": "On bare amorphous HfO₂, SiF₄ hands one F to one Hf atom, while the rest of it bonds to an O atom", "sort": "barrier of a ligand's transfer to an oxide", "process": "A model of a step in thermal atomic layer etching. Materials and reagents are varied systematically, so this pair needn't be a known or workable etch.", "equation": "O* + SiF₄ → O–SiF₃* + F*", "notation": "A star marks what is bound to the surface. Each gas is the one written molecule, though some would condense or form dimers, as those of Al and Ga do strongly.", "surface": "bare amorphous HfO₂. The reacting atom is one of the top Hf atoms, chosen for its low coordination. It starts with 5 O as neighbours. Only paths that hand the ligand to that atom were searched.", "series": [{"series": "On oxides, SiF₄ hands one F to a metal atom, while the rest of it bonds to an O atom", "what_changes": "the surface", "here": "bare amorphous HfO₂"}, {"series": "On bare amorphous HfO₂, a reagent hands one F to one Hf atom, while the rest of it bonds to an O atom", "what_changes": "the reagent", "here": "SiF₄"}, {"series": "On bare amorphous HfO₂, MF₄ hands one F to one Hf atom, while the rest of it bonds to an O atom", "what_changes": "the central atom M", "here": "Si"}], "method": {"slab": "The slab was cut from a glass that the learned potential PET-MAD-S 1.6 quenched from the melt, and that r²SCAN+rVV10 relaxed to zero stress. Its lower part is held, and carries three split water molecules. That potential placed the water, and annealed the slab, and r²SCAN+rVV10 then chose among several forms. For this record DFT relaxed all but the 49 held atoms of the slab's 93 (Hf₂₈H₆O₅₉), in a periodic cell of 11.05 by 10.82 Å at 92° (1.19 nm²) that is 27.5 Å high.", "dft": "Plane-wave PAW DFT, with a cutoff of 570 eV (around which the plane waves fade out), the Γ point alone, Gaussian smearing of 0.02 eV and a dipole correction. Each gas is one molecule in a box, at the same cutoff. Structures were converged on r²SCAN+rVV10's own forces, to 0.03 eV/Å unless a doubt says otherwise, by our optimiser, in which a learned potential only chooses the next point. Each energy is then a single point with a search for lower electronic states, magnetic ones included. The values in HSE06-D3(BJ), rev-vdW-DF2, RPBE and ωB97M-V are such single points on r²SCAN+rVV10's structures, and not those methods' own minima or saddles. RPBE has no dispersion term, so can put a state that dispersion binds, as it does a large adsorbed molecule, far too high.", "search": "Paths were searched with the potential PET-MAD (PET-MAD-S 1.6, learned from r²SCAN without spin), with D3(BJ) added. From 32 choices of reacting atoms it relaxed 210 poses with the bonds half made, tried to climb from 32 of them to saddles, and drove the bonds from 20 other starts, and found 32 paths, repeats included. The choices were of these sorts: Si goes to a bridging O of the same Hf atom; Si goes to a bridging O that isn't bonded to that Hf atom. One of the lowest paths was then tried in DFT. A lower path, or another reaction altogether, may exist. Any barrier between the gas and the path's start wasn't searched for in DFT.", "zero_point_terms": "They are harmonic, from the vibrations of 14 atoms at and around the reacting bonds, with all the others held."}, "known_errors": ["This sort of step hasn't been checked against measurements on surfaces.", "A search with twice the effort and another seed led DFT to a highest saddle or a product over 0.1 eV lower in 8 of 28 repeated cases (by up to 1.19 eV), and to another sort of outcome in 3. On bare oxides alone, it found a lower one in 4 of 7. A finer k-mesh changed 14 cases' energies by 0.003 eV on average (0.4% of their mean size), and by at most 0.01.", "Molecules and crystals passed our check of the changes between like cases, against measured or tabulated enthalpies, which include the vibrations that these energies lack. r²SCAN+rVV10's mean errors, with their shares of the enthalpies' mean size, were 0.17 eV (5%) for 19 sublimations of halides, 0.10 eV (9%) for 13 gaseous dimers and adducts, 0.31 eV (33%) for 9 gas reactions that each exchange two to four F for Cl (half of it from InF₃ alone) and 0.33 eV (35%) for 4 reactions that form gaseous acetylacetonates. In the first two groups its values mostly lie above the enthalpies. On r²SCAN+rVV10's structures the four shares were 4, 8, 50 and 52% in HSE06-D3(BJ); 11, 10, 39 and 46% in rev-vdW-DF2; 43, 42, 41 and 53% in RPBE; 4, 5, 35 and 24% in ωB97M-V.", "Energies are electronic ones, extrapolated to no smearing, with no zero-point, thermal or entropy terms and no spin–orbit coupling. They hold for this slab and coverage, and the slab's size wasn't varied for this case.", "Products in which the halogen has also taken the site of one of the surface's O weren't sought, so the series leave out the few that turned up. "], "doubts": ["This is one patch of 1.2 nm² of one glass, whose sites differ from each other and from other patches'.", "Some of these results are doubtful; see the notes after them."], "reacting_bonds": {"site_and_mechanism": "Si goes to a bridging O that isn't bonded to that Hf atom", "bonds_to_form": ["F98–Hf84", "Si94–O82"], "bonds_to_break": ["Si94–F98"]}, "outcome": "No barrier was found along this path. DFT followed it downhill to the reacted state. It starts 0.30 eV below the reactants apart, with the gas's nearest atom 3.3 Å from one of the surface's. That took a rough scan of the bonds' lengths out of a shallow minimum, which rose by no more than 0.02 eV. The gas can also stay whole, as the adsorbed complex, and the barrier from that is unknown.", "values": [{"quantity": "barrier from the path's start to its end", "definition": "No saddle was found, in r²SCAN+rVV10. The other methods didn't test that.", "eV": {"r²SCAN+rVV10": 0.0}}, {"quantity": "adsorption energy", "definition": "The energy of the adsorbed complex less that of the reactants apart. It's negative where the gas binds. That state is a chemically bound adduct, with Si94–O82 formed. Only places near the reacting sites were searched.", "eV": {"r²SCAN+rVV10": -2.43, "HSE06-D3(BJ)": -2.37, "rev-vdW-DF2": -2.02, "RPBE": -1.09, "ωB97M-V": -2.49}, "agreement": "The slab's 4 methods with dispersion agree on the sign, and span 0.47 eV, or 19% of r²SCAN+rVV10's value. RPBE, without dispersion, has the same sign as r²SCAN+rVV10.", "zero_point_term_to_add_eV": {"r²SCAN+rVV10": 0.03}}, {"quantity": "reaction energy", "definition": "The energy of the path's end less that of the reactants apart. It's negative where the step releases energy. The product is the minimum in which this path ends, and may not be the lowest.", "eV": {"r²SCAN+rVV10": -2.57, "HSE06-D3(BJ)": -2.57, "rev-vdW-DF2": -2.21, "RPBE": -1.4, "ωB97M-V": -2.61}, "agreement": "The slab's 4 methods with dispersion agree on the sign, and span 0.40 eV, or 16% of r²SCAN+rVV10's value. RPBE, without dispersion, has the same sign as r²SCAN+rVV10.", "zero_point_term_to_add_eV": {"r²SCAN+rVV10": 0.03}}, {"quantity": "reaction energy to the lowest product found", "definition": "The same equation's energy, to the lowest product of a separate search over sites and conformers, which a learned potential proposed and DFT relaxed. No path to that product was calculated. This case's series take this value. Its route or site: Si goes to a bridging O that isn't bonded to that Hf atom. In it O82 is bonded to Si94, Hf74 and Hf64; Hf84 is bonded to F96, O68, O81, O78, O83 and O54; Si94 is bonded to F97, F98, O82 and F95; F96 is bonded to Hf84.", "eV": {"r²SCAN+rVV10": -3.0, "HSE06-D3(BJ)": -2.97, "rev-vdW-DF2": -2.56, "RPBE": -1.55, "ωB97M-V": -3.07}, "agreement": "The slab's 4 methods with dispersion agree on the sign, and span 0.51 eV, or 17% of r²SCAN+rVV10's value. RPBE, without dispersion, has the same sign as r²SCAN+rVV10."}], "states": {"about": "All of these are r²SCAN+rVV10's, unless a key names another method. An atom's number is its place in the cell, and a bonded neighbour is any atom within about 1.3 times the sum of the covalent radii, which at a saddle can be a mere contact. Energies count from the surface before the step, with any arriving gas far away. A slab's gap and edges are those of the whole thin slab at its k-points, surface states and underside included, so they aren't the material's own. Where a molecule has no bound empty level, its LUMO is a state of its box. The dipole is the whole cell's, and is positive where its positive end is on top.", "in_order": [{"state": "the surface before the step", "is": "a minimum", "bonded_neighbours_Å": {"O82": "Hf64 1.97, Hf74 2.01", "Hf84": "O68 2.01, O83 2.01, O54 2.02, O81 2.06, O78 2.22"}, "bader_charges_e": {"O82": -1.26, "Hf84": 2.67}, "gap_eV": {"r²SCAN+rVV10": 4.29, "HSE06-D3(BJ)": 5.35}, "band_edges_from_the_vacuum_eV": {"r²SCAN+rVV10": {"highest_filled": -7.09, "lowest_empty": -2.8}, "HSE06-D3(BJ)": {"highest_filled": -7.79, "lowest_empty": -2.43}}, "dipole_e_Å": -0.37}, {"state": "the arriving gas", "is": "a molecule of SiF₄", "lengths_Å": {"Si94–F98": 1.56}, "bonded_neighbours_Å": {"Si94": "F98 1.56, F96 1.56, F97 1.56, F95 1.56", "F98": "Si94 1.56"}, "bader_charges_e": {"Si94": 3.4, "F98": -0.85}, "homo_lumo_gap_eV": {"r²SCAN+rVV10": 10.54, "HSE06-D3(BJ)": 11.55}}, {"state": "the adsorbed complex", "is": "a minimum off the path, the lowest that was found with the gas whole, which may lie at another site", "energy_eV": -2.43, "lengths_Å": {"Si94–F98": 1.58, "Si94–O82": 1.62, "F97–Hf84": 2.11}, "bonded_neighbours_Å": {"O82": "Si94 1.62, Hf64 2.09, Hf74 2.28", "Hf84": "O68 2.01, O81 2.08, O83 2.09, O54 2.18, O78 2.21, F97 2.11", "Si94": "F96 1.57, F98 1.58, F95 1.74, F97 1.88, O82 1.62", "F97": "Si94 1.88, Hf84 2.11", "F98": "Si94 1.58"}, "bader_charges_e": {"O82": -1.53, "Hf84": 2.75, "Si94": 3.38, "F97": -0.82, "F98": -0.86, "sum over the atoms from the gas": 0.01}, "gap_eV": {"r²SCAN+rVV10": 4.43, "HSE06-D3(BJ)": 5.54}, "dipole_e_Å": -0.67, "other_bonds_since_the_reactants": "Hf74–F95 and Hf84–F97 formed"}, {"state": "the path's start", "is": "no minimum, but the point from which DFT's free relaxation began, as the potential's search placed it", "energy_eV": -0.3, "lengths_Å": {"F98–Hf84": 3.79, "Si94–O82": 3.5, "Si94–F98": 1.56}}, {"state": "the path's end", "is": "a minimum", "energy_eV": -2.57, "lengths_Å": {"F98–Hf84": 1.91, "Si94–O82": 1.6, "Si94–F98": 3.15}, "bonded_neighbours_Å": {"O82": "Si94 1.60, Hf64 2.18, Hf74 2.31", "Hf84": "F98 1.91, O81 2.05, O68 2.06, O83 2.16, O78 2.19, O54 2.23", "Si94": "F96 1.56, F95 1.56, F97 1.60, O82 1.60", "F98": "Hf84 1.91"}, "bader_charges_e": {"O82": -1.56, "Hf84": 2.75, "Si94": 3.38, "F98": -0.72, "sum over the atoms from the gas": 0.09}, "gap_eV": {"r²SCAN+rVV10": 4.4, "HSE06-D3(BJ)": 5.5}, "dipole_e_Å": -0.62, "other_bonds_since_the_reactants": "Hf74–F97 formed"}]}, "structures": {"about": "Positions in Å of the reacting groups and the atoms that hold them, with the vacuum along +z. The minima and saddles are r²SCAN+rVV10's. The slab is periodic in its plane, so two bonded atoms may be printed a cell apart.", "the path's start": "O54 0.50 6.81 13.90; Hf64 2.33 10.17 14.93; O68 3.05 8.14 14.27; Hf74 4.62 11.88 16.35; O78 0.86 4.96 15.83; O81 3.36 5.31 15.56; O82 3.10 10.60 16.70; O83 1.00 8.46 15.94; Hf84 1.97 6.81 15.30; Si94 2.47 9.22 19.85; F95 2.23 8.53 21.24; F96 1.21 10.06 19.50; F97 3.72 10.13 19.98; F98 2.71 8.10 18.79", "the path's end": "O54 0.47 6.84 13.94; Hf64 2.28 10.07 14.75; O68 3.07 8.13 14.26; Hf74 4.71 12.09 16.20; O78 0.96 4.94 15.83; O81 3.43 5.27 15.17; O82 3.19 10.43 16.71; O83 1.02 8.65 15.80; Hf84 2.08 6.79 15.48; Si94 3.50 9.99 18.21; F95 4.51 8.80 18.36; F96 2.26 9.75 19.11; F97 4.28 11.29 18.73; F98 2.69 7.09 17.27"}, "notes_on_the_results": {"doubts": ["In the adsorbed complex a ligand has all but passed to the reacting atom, so the adsorption energy includes most of its transfer."]}, "run_times": ["search for a molecule's low forms with the learned potential OrbMol-v2 (5 atoms): 18 s on 8 vCPUs (AMD EPYC).", "search for the step's paths with the learned potential PET-MAD and D3(BJ) (98 atoms): 3,580 s on 16 vCPUs (AMD EPYC).", "r²SCAN+rVV10 relaxation, with the learned potential PET-MAD choosing the steps, 5 runs (93 to 98 atoms): 46 to 124 s each on 16 vCPUs (AMD EPYC, Intel Xeon).", "r²SCAN+rVV10 single point, with a search for lower electronic states, 7 runs (93 to 98 atoms): 85 to 332 s each on 16 vCPUs (AMD EPYC, Intel Xeon).", "r²SCAN+rVV10 relaxation of a molecule in the DFT code, with the learned potential PET-MAD choosing the steps (5 atoms): 31 s on 8 vCPUs (AMD EPYC).", "r²SCAN+rVV10 single point of a molecule in the DFT code, with a search for lower electronic states (5 atoms): 36 s on 8 vCPUs (Intel Xeon).", "r²SCAN+rVV10 search for saddles and their ends in the DFT code, with the learned potential PET-MAD choosing the steps (98 atoms): 535 s on 16 vCPUs (Intel Xeon).", "search for the lowest product with the learned potential PET-MAD and D3(BJ) (98 atoms): 588 s on 16 vCPUs (AMD EPYC).", "rev-vdW-DF2 single point, with a search for lower electronic states, 2 runs (93 to 98 atoms): 45 to 69 s each on 16 vCPUs (AMD EPYC, Intel Xeon).", "RPBE single point, with a search for lower electronic states, 2 runs (93 to 98 atoms): 34 to 64 s each on 16 vCPUs (AMD EPYC, Intel Xeon).", "HSE06-D3(BJ) single point, with a search for lower electronic states (98 atoms): 1,390 s on 16 vCPUs (Intel Xeon).", "ωB97M-V single point, with a search for lower electronic states (98 atoms): 1,994 s on 16 vCPUs (AMD EPYC).", "rev-vdW-DF2 single point of a molecule in the DFT code, with a search for lower electronic states (5 atoms): 19 s on 8 vCPUs (Intel Xeon).", "RPBE single point of a molecule in the DFT code, with a search for lower electronic states (5 atoms): 7 s on 8 vCPUs (AMD EPYC).", "HSE06-D3(BJ) single point of a molecule in the DFT code, with a search for lower electronic states (5 atoms): 25 s on 8 vCPUs (AMD EPYC).", "ωB97M-V single point of a molecule in the DFT code, with a search for lower electronic states (5 atoms): 38 s on 8 vCPUs (AMD EPYC).", "HSE06-D3(BJ) single point, with a search for lower electronic states (93 atoms): 19 s on one H200.", "ωB97M-V single point, with a search for lower electronic states (93 atoms): 39 s on one H200.", "rev-vdW-DF2 single points on 2 structures in the DFT code, with a search for lower electronic states (98 atoms): 144 s on 16 vCPUs (AMD EPYC).", "RPBE single points on 2 structures in the DFT code, with a search for lower electronic states (98 atoms): 191 s on 16 vCPUs (Intel Xeon).", "HSE06-D3(BJ) single points on 2 structures in the DFT code, with a search for lower electronic states (98 atoms): 929 s on 16 vCPUs (AMD EPYC).", "ωB97M-V single points on 2 structures in the DFT code, with a search for lower electronic states (98 atoms): 4,959 s on 16 vCPUs (AMD EPYC).", "r²SCAN+rVV10 force constants by finite differences in the DFT code, 3 runs (93 to 98 atoms): 550 to 1,547 s each on 16 vCPUs (AMD EPYC, Intel Xeon).", "r²SCAN+rVV10 force constants by finite differences in the DFT code (5 atoms): 88 s on 8 vCPUs (AMD EPYC)."]}